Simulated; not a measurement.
{"formula": "AgC6F5", "space_group": "Cmcm", "property": "point defect", "of": {"defect": "Cl on F's site", "site": ["F", "8g", 0.2429, 0.3996, 0.25]}, "method": {"name": "HSE06 supercell at one k-point, with the atoms held where r²SCAN+rVV10 left them after a search in PBEsol, and corrected for its size", "program": "VASP 6.6.1, with our DFT code for the band gap and the permittivities, and pydefect 0.10.1 for the correction"}, "notes": ["Charges from +2 to −2 were calculated, in a supercell of 96 atoms whose images lie 11.0 Å apart. There, at one mean-value k-point, away from Γ, VASP relaxed 18 defect structures with PBEsol, and then, with r²SCAN+rVV10, the best at each charge that the defect held. A relaxation stops, often at its first step in the second functional, once it is predicted to gain under 4 meV more in the first or 8 meV in the second, and that gain is counted. One that runs out of steps may have up to 50 meV left. The size correction (after Kumagai and Oba) uses a static permittivity of 3.0 to 4.1 by axis. Of three sites it is on the one that is lowest at a charge of 0, by 0.07 and 0.16 eV in PBEsol. Its other charges were started only there, and on another site its levels may differ.", "An electron that might trap itself beside it wasn't sought. Only the nearest neighbours are listed, so longer bonds may be left out.", "The remaining notes are on the crystal's structure and ground state.", "r²SCAN+rVV10 puts Cu's and Ag's filled d levels too high, so such a compound's gap is typically 1 to 2 eV too narrow, and can close."], "caution": "Some of these results are doubtful; see the notes after them.", "structure": {"cell": {"a": 9.677, "b": 11.279, "c": 5.517}, "sites": [["Ag", "4a", 0, 0, 0], ["C", "4c", 0, 0.1503, 0.25], ["C", "4c", 0, 0.4008, 0.25], ["C", "8g", 0.1216, 0.2168, 0.25], ["C", "8g", 0.1239, 0.3393, 0.25], ["F", "4c", 0, 0.5186, 0.25], ["F", "8g", 0.2429, 0.3996, 0.25], ["F", "8g", 0.245, 0.1619, 0.25]], "relaxed_in": "r²SCAN+rVV10", "starting_structure": "a measured one from the Crystallography Open Database"}, "values": {"host_band_gap_eV": 4.0, "stable_charges": [0], "transition_levels": []}, "ground_state": {"method": "r²SCAN+rVV10", "program": "our DFT code", "energy_above_hull_meV_per_atom": 391, "magnetic_order": "none"}, "notes_on_the_results": {"notes": ["VASP then ran HSE06 on two of the defect's structures and on the perfect cell, with the atoms held. Those are the states that were stable in r²SCAN or might become so, and the hybrid hasn't tested any other charge. The valence-band top is the perfect cell's highest level, moved by r²SCAN's step from its k-point to the true top, and the gap of 4.0 eV is HSE06's by our DFT code.", "The defect is neutral at every Fermi level, with no level found in the gap. No positive state was found to be stable in the gap. No negative state was found to be stable in the gap (though the crossing (0/−2) lies only 0.18 eV inside the conduction band).", "Counting from the valence-band top, the study from r²SCAN+rVV10's energies, in the same gap, has (0/−2) unsettled at 3.91 eV.", "At a charge of 0, it has 1 C at 1.70 Å, where F had 1 C at 1.34 Å.", "HSE06 often makes so wide a gap too narrow, by a few tenths of an eV or, in the widest, by over 2 eV, so levels may lie further from one edge or both than is given, and one just inside the true gap may be missed."], "on_the_method": {"known_error": "This sort of defect wasn't checked systematically, but donors' levels deeper than 0.1 eV were 0.3 eV from measured ones on average, and anion vacancies' 0.5 eV."}}, "run_times": {"this_property": ["Our DFT code, r²SCAN single point, 2 runs (24 atoms): 12 s (32 k-points) and 21 s (128 k-points) on 4 vCPUs (AMD EPYC).", "Our DFT code, r²SCAN single point with band energies (24 atoms, 32 k-points, bands at 56 k-points): 11 s on 16 vCPUs (AMD EPYC).", "Our DFT code, r²SCAN single point with band energies, 2 runs (24 atoms, 32 k-points): 14 s (bands at 15 k-points) and 16 s (bands at 21 k-points) on 4 vCPUs (AMD EPYC).", "Our DFT code, HSE06 single point with band energies (24 atoms, 16 k-points, bands at 2 k-points): 45 s on 16 vCPUs (AMD EPYC).", "Our DFT code, r²SCAN single point with band energies (24 atoms, 64 k-points, bands at 4 k-points): 19 s on 4 vCPUs (AMD EPYC).", "Our DFT code, r²SCAN DFPT Γ-point phonons, permittivity and Born charges with their ground state (24 atoms, 32 k-points, further k-points of its own for the field's response): 47 s on 16 vCPUs (AMD EPYC).", "pydefect, finite-size charge corrections, 14 runs: 2 to 4 s each on 4 vCPUs (AMD EPYC), summing to 35 s.", "Its runs, timed or not, include those on the perfect crystal, and the semilocal search for the defect's structures."]}}